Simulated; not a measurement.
{"formula": "MoSe2", "space_group": "P6_3/mmc", "property": "band gap under pressure", "method": {"name": "r²SCAN+rVV10, from cells of slightly less and more volume with the shape and atoms relaxed, at 0 K", "program": "dft", "known_error": "In our tests of r²SCAN on nine mostly stiff crystals without moments, the gap's dE/d ln V was on average 1.0 eV from the measured one and its dE/dP 7 meV per GPa, though a soft crystal's error per GPa can be many times that."}, "notes": ["Its molecules, chains or layers are only weakly bound to one another, so the modulus, and any slope per GPa, is rough."], "caution": "Some of these results are doubtful; see the notes after them.", "structure": {"cell": {"a": 3.305, "c": 13.092}, "sites": [["Mo", "2c", "1/3", "2/3", 0.25], ["Se", "4f", "1/3", "2/3", 0.6234]], "relaxed_in": "r²SCAN+rVV10", "starting_structure": "a calculated one from the Materials Project"}, "values": {"gap_slope_with_pressure_meV_per_GPa": -89.9, "gap_slope_with_log_volume_eV": 3.48, "least_direct_gap_slope_with_log_volume_eV": -0.68, "hydrostatic_bulk_modulus_GPa": 38.7}, "measured": ["Measured: bulk modulus 45.7 GPa.", "Measured: bulk modulus 45.7 GPa (2H, high-pressure X-ray diffraction)."], "ground_state": {"method": "r²SCAN+rVV10", "program": "dft", "energy_above_hull_meV_per_atom": 0, "band_gap_eV": 0.98, "magnetic_order": "none"}, "notes_on_the_results": {"notes": ["With 2% less and more volume (steps of 0.02 in ln V), and the shape and atoms relaxed, the pressure changes by +0.87 and −0.68 GPa, which is a bulk modulus of 38.7 GPa. Each 1% of volume changes a by 0.13% and c by 0.74%.", "The r²SCAN+rVV10 gap changes by −72 meV when squeezed and by +67 meV when stretched, so dE/d ln V is 3.48 eV and dE/dP is −89.9 meV per GPa.", "The least direct gap changes by +13 meV when squeezed and by −14 meV when stretched, so its dE/d ln V is −0.68 eV and its dE/dP is 17.7 meV per GPa.", "A slope of under 1 eV in the volume is within the method's error, so even its sign is unsure.", "The remaining notes are on the crystal's structure and ground state.", "At its size, the gap in r²SCAN+rVV10 is typically 20 to 40% too narrow, by our tests, and can be under half the real one."]}, "run_times": {"this_property": ["r²SCAN+rVV10 relaxation in a fixed cell, 7 runs (6 atoms, 363 k-points): from 7 s (1 step) to 22 s (4 steps) on 4 vCPUs (AMD EPYC), summing to 90 s.", "r²SCAN+rVV10 single point with band energies, 3 runs (6 atoms, bands at 47 k-points): from 5 s (300 k-points) to 6 s (98 k-points) on 4 vCPUs (AMD EPYC), summing to 17 s.", "Together these used 7.1 vCPU-minutes."]}}